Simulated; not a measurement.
{"formula": "Rh4AuAl5", "space_group": "P4/mmm", "property": "electric field gradients and quadrupole couplings", "method": {"name": "r²SCAN", "program": "dft", "known_error": "These runs use's own PAW data, which differ from the ground state's."}, "notes": ["The gradients are for atoms at rest. Vzz is the tensor's principal value of largest size. A coupling is the size of eQVzz/h, for the isotope's tabulated quadrupole moment Q (Stone, IAEA, INDC(NDS)-0833, 2021). A site's number counts its element's sites in the structure's order.", "Spin–orbit coupling is left out, which can move the gradients at and beside Au. In our tests it moved some heavy elements' by next to nothing, and Bi's in Bi₂Se₃ by over half."], "values": {"sites": {"Rh1": {"Vzz_1e21_V_per_m2": 1.71, "asymmetry": 0.0}, "Rh2": {"Vzz_1e21_V_per_m2": null}, "Au": {"Vzz_1e21_V_per_m2": 7.21, "asymmetry": 0.0, "Vzz_axis": "along c", "isotope": "197Au", "quadrupole_coupling_size_MHz": 95.3, "highest_NQR_line_MHz": 47.7}, "Al1": {"Vzz_1e21_V_per_m2": -0.04, "asymmetry": 0.0, "isotope": "27Al", "quadrupole_coupling_size_MHz": 0.156, "highest_NQR_line_MHz": 0.047}, "Al2": {"Vzz_1e21_V_per_m2": 0.43, "asymmetry": 0.0, "isotope": "27Al", "quadrupole_coupling_size_MHz": 1.52, "highest_NQR_line_MHz": 0.456}, "Al3": {"Vzz_1e21_V_per_m2": -0.09, "asymmetry": 0.0, "isotope": "27Al", "quadrupole_coupling_size_MHz": 0.313, "highest_NQR_line_MHz": 0.094}}}, "structure": {"cell": {"a": 2.976, "c": 15.559}, "sites": [["Rh", "2g", 0, 0, 0.2102], ["Rh", "2g", 0, 0, 0.404], ["Au", "1a", 0, 0, 0], ["Al", "1d", 0.5, 0.5, 0.5], ["Al", "2h", 0.5, 0.5, 0.115], ["Al", "2h", 0.5, 0.5, 0.3071]], "relaxed_in": "r²SCAN", "starting_structure": "a calculated one from the Alexandria database"}, "ground_state": {"method": "r²SCAN", "program": "dft", "energy_above_hull_meV_per_atom": 34, "magnetic_order": "none"}, "notes_on_the_results": {"notes": ["In 10²¹ V/m², Vzz comes out as −0.01 (asymmetry 0.00) at Rh2. That isn't given as a value, since it changes much with the k-points.", "By Löwdin's projections in the DFT code, Au's d orbitals hold 9.60 electrons, and dxy + dx²−y² − (dxz + dyz)/2 − dz² is +0.02, with z along the axis of Vzz. These counts move charge from anions to cations, so they compare only between sites with like neighbours, and to about 0.03 electron. A positive imbalance makes Vzz more positive, but uneven p orbitals, which aren't counted, often outweigh it.", "The gradient at Au is less sure than the known error says. Those of linear gold(I) were 11 to 38% too small, and those of square-planar gold(III) up to 1.9 mm/s off, most of all where the measured one is near zero.", "At Rh1, Al1, Al2 and Al3, a coarser mesh of k-points may change the gradient by up to a quarter, or by 0.04 × 10²¹ V/m² where it is small."]}, "run_times": {"this_property": ["r²SCAN single point with electric field gradients (10 atoms, 2,904 k-points): 39 s on 4 vCPUs (Intel Xeon).", "r²SCAN single point with electric field gradients on a coarser k-mesh as a check (10 atoms, 1,350 k-points): 82 s on 4 vCPUs (Intel Xeon).", "r²SCAN single point (10 atoms, 676 k-points): 21 s on 4 vCPUs (AMD EPYC).", "Together these used 9.5 vCPU-minutes."]}}